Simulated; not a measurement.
{"formula": "Sc6Sb2Te3Se", "space_group": "C2/m", "property": "plasma frequency and Fermi velocity", "method": {"name": "r²SCAN", "program": "The DFT code and BoltzTraP2 26.3.1", "known_error": "In our tests on 28 metals, its plasma frequencies missed the measured ones by 13% in the median and were mostly too high, most of all in the magnets Fe and FeSn, at 1.7 and 2.6 times the measured."}, "notes": ["BoltzTraP2 interpolated the bands from 3979 irreducible k-points. The sums over the Fermi surface are at 300 K, without spin–orbit coupling. The plasma frequency is Drude's, unscreened. All electrons are taken to have one mean free path λ, which isn't calculated. Correlations that make electrons heavier are left out."], "values": {"plasma_frequency_eV": 2.59, "rms_fermi_velocity_1e5_m_per_s": 3.6, "resistivity_times_mean_free_path_1e-16_ohm_m2": 28.1, "lowest_plasma_frequency_eV": 2.03, "highest_plasma_frequency_eV": 3.18, "resistivity_times_mean_free_path_along_best_axis_1e-16_ohm_m2": 19.5, "resistivity_times_mean_free_path_along_worst_axis_1e-16_ohm_m2": 40.1}, "structure": {"cell": {"a": 18.011, "b": 4.103, "c": 8.245, "beta": 103.62}, "sites": [["Sc", "4i", 0.1532, 0, 0.5825], ["Sc", "4i", 0.1671, 0, 0.0744], ["Sc", "4i", 0.4983, 0, 0.278], ["Sb", "4i", 0.3333, 0, 0.1688], ["Te", "2a", 0, 0, 0], ["Te", "4i", 0.3313, 0, 0.665], ["Se", "2c", 0, 0, 0.5]], "relaxed_in": "r²SCAN", "starting_structure": "a calculated one from the Alexandria database"}, "ground_state": {"method": "r²SCAN", "program": "dft", "energy_above_hull_meV_per_atom": 49, "magnetic_order": "none"}, "notes_on_the_results": {"notes": ["The plasma frequency is 3.18 eV along b, 2.43 at 6° from c and 2.03 at 6° from the normal to the bc plane, with a root mean square of 2.59. On their own k-mesh, these sums have 0.49 states per eV and atom at the Fermi level.", "The resistivity times λ is 19.5 × 10⁻¹⁶ Ω m² along b, 32.7 at 5° from the normal to the ab plane and 40.1 at 5° from a, with a harmonic mean of 28.1."]}, "run_times": {"this_property": ["r²SCAN single point with band energies, 11 runs (12 atoms, 160 k-points): from 12 s (bands at 85 k-points) to 81 s (bands at 1,453 k-points) on 16 vCPUs (AMD EPYC), summing to 7.3 min.", "BoltzTraP2, band interpolation and Boltzmann transport, 4 runs (12 atoms, 7 bands): from 2 s (85 irreducible k-points) to 11 s (1,453 irreducible k-points) on 4 vCPUs (AMD EPYC), summing to 21 s.", "BoltzTraP2, band interpolation and Boltzmann transport (12 atoms, 7 bands, 3,979 irreducible k-points): 70 s on 32 vCPUs (AMD EPYC).", "Together these used 2.6 vCPU-hours."]}}